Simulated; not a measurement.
{"what": "The passage of one Li atom through monolayer 1H-WS₂ with a vacancy of one W and three of its S neighbours (cut from the upper face).", "series": ["Metals through monolayer 1H-WS₂ with a vacancy of one W and three of its S neighbours (cut from the upper face) (the metal changes)", "Li through openings in monolayer 1H-WS₂ (the opening changes)"], "method": "Plane-wave PAW DFT in our DFT code, with a smooth cutoff about 330 eV, Gaussian smearing of 0.01 eV, a dipole correction and a search for lower electronic states at each minimum and top. Structures, and every value that names no other method, are from r²SCAN+rVV10 on Γ alone, at its own lattice constant. The values of HSE06+rVV10, rev-vdW-DF2, RPBE are single points at those structures, and not their own minima or saddles. HSE06's rVV10 has our DFT code's own fitted damping. RPBE has no dispersion. VASP 6.6.1 repeated r²SCAN+rVV10's single points with its own PAW datasets, at 600 eV. Each value under energies includes the change that r²SCAN+rVV10 gave on a Γ-centred 3×3 k-mesh. The periodic cell is neutral, with one guest, and the sheet free-standing, with no substrate, metal film or field. Energies are static, with no zero-point or thermal terms, and with collinear spin and no spin–orbit coupling.", "search": "The learned potential PET-MAD-S 1.6 proposed the structures: it dropped the atom on up to ten spots of each face (or of one, where they're alike) and put it at 16 random places in the sheet, all within 2.4 Å of the defect's middle, and relaxed 7 ways through, of which 1 had its minima relaxed in DFT. The minima and tops given here were then relaxed in r²SCAN+rVV10, with every atom free and the cell fixed, the tops by a climbing elastic band. The atom was also dropped into the widest channel, and straight over the potential's best landing, in r²SCAN+rVV10 itself. The path is the lowest over all those hops, which may be joined through copies by symmetry. Hops that looked far lower than the highest weren't climbed. No path was tried on which the atom stays behind in place of one of the sheet's, so a lower route may exist. The landings and the path were chosen on the coarser k-mesh. In choosing the deepest minimum, three more within 0.15 eV of the lowest were also compared on the finer one.", "lab_check": "The barriers are unchecked, as we found no measured one for a metal's passage through a known opening. Against related measurements, mostly on supported sheets or bulk crystals, r²SCAN+rVV10 missed two of our marks. Taking a top under the free atom's energy plus 0.3 eV as passable, it gave 4 of 5 reported outcomes (3 of them inferred with DFT's help), but not the only one that was blocked, Au at bilayer silica. For K on graphene it gave a binding 46% (0.46 eV) stronger, and a height just over 7% lower, than those on graphite, against marks of 25% and 7%. It met our marks on 6 bond lengths in graphene's holes (1.2% off on average; 4 are EXAFS fits of N-doped carbon powders) and on adatoms' sites and magnetism (5 of 6 right, but not Co's site).", "known_errors": "The search can miss a lower path or minimum. A second one, with other random starts and twice the effort, moved 5 of 58 random cases' barriers by over 0.1 eV: one down by 0.4 eV (53%), and four up by 8 to 14%. Another learned potential led DFT to a barrier over 0.1 eV lower in 2 of 27 (by 4 to 5%), and to such a deeper minimum in 1 of 28 (by 7% of its binding). Cells about twice as large moved 10 barriers by 0.05 eV on average (1.5% of their mean, but 45% of the smallest), and their binding energies by up to 7%, though the cases that depend most on the k-mesh weren't among them. In 4 cases VASP, on the same structures, differed by up to 0.02 eV in the barrier (at most 8%) and up to 0.13 eV in the binding energy (29% of that one).", "definitions": "A minimum counts if the guest has pulled none of the sheet's atoms from its place and lies within 3.2 Å of the defect's axis, or else only where no other was found. A landing is the lowest such one that an atom dropped from that side relaxed into, which can lie within the sheet, or at which the proposed paths stopped at over 2.1 Å from the middle on that side, if the way from there has the same top. A barrier is the path's top over that landing, so it leaves out the energy to get away again afterwards. The binding energy is the free atom's and the empty sheet's, less that of the deepest minimum that counts, which needn't lie on the path. A height is over the sheet's middle plane, as that lies about the atom. The solid metal is bcc Li.", "empty_sheet": {"cell": "W26S51", "unstrained_lattice_constant_A": 3.17, "faces_are_alike": false, "widest_straight_channel_radius_to_the_nuclei_A": 1.7, "cell_moment_muB": {"r²SCAN+rVV10": 0.0, "HSE06+rVV10": 0.0, "rev-vdW-DF2": 0.0, "RPBE": 0.0, "r²SCAN+rVV10 in VASP": 0.0}, "highest_filled_and_lowest_empty_level_from_the_upper_vacuum_eV": {"r²SCAN+rVV10": [-5.67, -4.69], "HSE06+rVV10": [-5.92, -4.55]}, "about": "This is the lowest form that was found from starts near the plain cut. One whose atoms have hopped to other sites could be lower.", "largest_move_as_the_opening_relaxed_A": 2.45, "rebuilt": "Its lowest form that was found, which is used here, has moved one S from a height of -1.6 to 0.8 Å."}, "free_atom_moment_muB": {"r²SCAN+rVV10": 1.0, "HSE06+rVV10": 1.0, "rev-vdW-DF2": 1.0, "RPBE": 1.0, "r²SCAN+rVV10 in VASP": 1.0}, "outcome": "In r²SCAN+rVV10 the opening holds the atom 1.3 eV more tightly than the perfect sheet does, so getting away costs more than passing.", "energies": {"barrier_from_above_eV": {"r²SCAN+rVV10": 0.29, "HSE06+rVV10": 0.3, "rev-vdW-DF2": 0.25, "RPBE": 0.2, "r²SCAN+rVV10 in VASP": 0.3}, "barrier_from_below_eV": {"r²SCAN+rVV10": 0.34, "HSE06+rVV10": 0.34, "rev-vdW-DF2": 0.3, "RPBE": 0.26, "r²SCAN+rVV10 in VASP": 0.35}, "binding_energy_eV": {"r²SCAN+rVV10": 2.74, "HSE06+rVV10": 2.75, "rev-vdW-DF2": 2.63, "RPBE": 2.41, "r²SCAN+rVV10 in VASP": 2.75}, "top_over_the_free_atom_eV": {"r²SCAN+rVV10": -2.4, "HSE06+rVV10": -2.41, "rev-vdW-DF2": -2.33, "RPBE": -2.15, "r²SCAN+rVV10 in VASP": -2.4}, "deepest_minimum_over_the_solid_metal_eV": {"r²SCAN+rVV10": -1.12}, "top_over_the_solid_metal_eV": {"r²SCAN+rVV10": -0.78}, "deepest_minimum_over_an_adatom_on_the_perfect_sheet_eV": {"r²SCAN+rVV10": -1.29, "HSE06+rVV10": -1.32, "rev-vdW-DF2": -1.34, "RPBE": -1.46}, "top_over_an_adatom_on_the_perfect_sheet_eV": {"r²SCAN+rVV10": -0.95, "HSE06+rVV10": -0.98, "rev-vdW-DF2": -1.04, "RPBE": -1.2}}, "agreement": {"barrier_from_above": "The 4 functionals span 0.10 eV (34% of r²SCAN+rVV10's value), and agree on the sign.", "binding_energy": "The 4 functionals span 0.34 eV (12% of r²SCAN+rVV10's value), and agree on the sign.", "top_over_the_free_atom": "The 4 functionals span 0.26 eV (11% of r²SCAN+rVV10's value), and agree on the sign."}, "rates": {"about": "log₁₀ of the passages a second of an atom at the upper landing, by Arrhenius's law with an assumed, and not calculated, attempt frequency of 10¹³ per second. It leaves out getting away on the far side, and the atom's leaving by easier ways.", "at_100_C": {"r²SCAN+rVV10": 9.1, "HSE06+rVV10": 8.9, "rev-vdW-DF2": 9.6, "RPBE": 10.3, "spread_in_decades": 1.4}, "at_400_C": {"r²SCAN+rVV10": 10.8, "HSE06+rVV10": 10.8, "rev-vdW-DF2": 11.1, "RPBE": 11.5, "spread_in_decades": 0.7}}, "landing_from_above": {"height_A": 1.83, "nearest_neighbours_A": {"S": [2.46], "W": [2.94]}, "guest_hirshfeld_moment_muB": 0.02, "guest_bader_charge_e": 0.91, "largest_move_of_a_sheet_atom_A": 0.39, "cell_moment_muB": {"r²SCAN+rVV10": 1.0, "HSE06+rVV10": 1.0, "rev-vdW-DF2": 1.0, "RPBE": 1.0, "r²SCAN+rVV10 in VASP": 1.0}, "highest_filled_and_lowest_empty_level_from_the_upper_vacuum_eV": {"r²SCAN+rVV10": [-5.08, -4.72], "HSE06+rVV10": [-5.36, -4.6]}}, "landing_from_below": {"height_A": -2.31, "nearest_neighbours_A": {"S": [2.43, 2.44], "W": [3.14, 3.15]}, "guest_hirshfeld_moment_muB": 0.02, "guest_bader_charge_e": 0.91, "largest_move_of_a_sheet_atom_A": 0.33, "cell_moment_muB": {"r²SCAN+rVV10": 1.0, "HSE06+rVV10": 1.0, "rev-vdW-DF2": 1.0, "RPBE": 1.0, "r²SCAN+rVV10 in VASP": 1.0}, "highest_filled_and_lowest_empty_level_from_the_upper_vacuum_eV": {"r²SCAN+rVV10": [-5.31, -5.0], "HSE06+rVV10": [-5.56, -4.86]}}, "top_of_the_path": {"height_A": -0.7, "nearest_neighbours_A": {"S": [2.21, 2.21, 2.24], "W": [2.95, 2.95]}, "guest_hirshfeld_moment_muB": 0.03, "guest_bader_charge_e": 0.86, "largest_move_of_a_sheet_atom_A": 0.49, "cell_moment_muB": {"r²SCAN+rVV10": 1.0, "HSE06+rVV10": 1.0, "rev-vdW-DF2": 1.0, "RPBE": 1.0, "r²SCAN+rVV10 in VASP": 1.0}, "highest_filled_and_lowest_empty_level_from_the_upper_vacuum_eV": {"r²SCAN+rVV10": [-5.5, -5.21], "HSE06+rVV10": [-5.75, -5.1]}, "energy_of_bending_the_sheet_alone_eV": 0.69}, "path": {"about": "From above to below, in r²SCAN+rVV10, without the finer mesh. Energies count from the landing from above, and the images' include the smearing's entropy.", "steps": [{"minimum_eV": 0.0, "height_A": 1.83, "nearest_neighbours_A": {"S": [2.46], "W": [2.94]}}, {"hop": "climbed", "top_eV": 0.06, "images_height_A": [1.83, 1.58, 1.21, 0.86, 0.67], "images_eV": [0.0, 0.01, 0.04, 0.06, 0.05], "images_cell_moment_muB": [1.0, 1.0, 1.0, 1.0, 1.0]}, {"minimum_eV": 0.05, "height_A": 0.67, "nearest_neighbours_A": {"S": [2.28, 2.52, 2.52], "W": [2.87, 2.88]}}, {"hop": "climbed", "top_eV": 0.3, "images_height_A": [0.67, 0.03, -0.7, -1.18, -1.8, -2.31], "images_eV": [0.05, 0.15, 0.3, 0.24, 0.06, -0.04], "images_cell_moment_muB": [1.0, 1.0, 1.0, 1.0, 1.0, 1.0]}, {"minimum_eV": -0.04, "height_A": -2.31, "nearest_neighbours_A": {"S": [2.43, 2.44], "W": [3.14, 3.15]}}], "crosses_this_far_from_the_axis_A": 0.2}, "structures": {"about": "Cartesian positions in Å, from r²SCAN+rVV10, of the guest and of 24 of the sheet's atoms about its way.", "cell": [[14.265, 8.236, 0.0], [-14.265, 8.236, 0.0], [0.0, 0.0, 17.0]], "empty": ["W 3.17 0.02 -0.01", "S 4.71 -0.87 1.56", "S 4.72 -0.92 -1.58", "S -2.96 1.71 1.44", "S -3.17 1.83 -1.69", "S 1.16 -0.67 0.84", "W -1.57 2.78 -0.19", "S 0.06 1.61 -1.25", "S -1.55 4.51 1.47", "W 1.62 2.80 -0.10", "S 3.09 1.85 1.53", "S 3.17 1.78 -1.62", "S 1.56 4.56 1.51", "S 1.63 4.58 -1.64", "W -1.62 -2.80 -0.10", "S -0.05 -3.60 1.53", "S 0.05 -3.64 -1.62", "W 1.57 -2.75 -0.01", "S 3.10 -3.64 1.56", "S 3.16 -3.63 -1.58", "S -3.17 -3.63 1.51", "S -3.15 -3.70 -1.64", "W -3.19 -0.04 -0.19", "S -1.36 -0.86 -1.25"], "landing_from_above": ["Li -0.34 1.06 1.81", "W 3.17 -0.04 0.01", "S 4.72 -0.88 1.58", "S 4.72 -0.95 -1.57", "S -2.87 1.69 1.43", "S -3.14 1.81 -1.68", "S 1.20 -0.67 0.98", "W -1.50 2.82 -0.24", "S 0.05 1.77 -1.61", "S -1.52 4.53 1.45", "W 1.52 2.81 -0.17", "S 3.01 1.85 1.49", "S 3.14 1.73 -1.61", "S 1.52 4.56 1.48", "S 1.62 4.62 -1.67", "W -1.61 -2.79 -0.08", "S -0.06 -3.60 1.55", "S 0.05 -3.62 -1.60", "W 1.56 -2.74 0.02", "S 3.11 -3.64 1.58", "S 3.16 -3.61 -1.55", "S -3.18 -3.63 1.52", "S -3.15 -3.69 -1.62", "W -3.18 -0.09 -0.18", "S -1.27 -0.81 -1.16"], "landing_from_below": ["Li 0.90 -0.50 -2.12", "W 3.15 -0.06 0.03", "S 4.73 -0.89 1.57", "S 4.72 -0.95 -1.56", "S -2.97 1.72 1.44", "S -3.18 1.84 -1.71", "S 1.25 -0.72 1.16", "W -1.57 2.77 -0.20", "S 0.07 1.66 -1.38", "S -1.54 4.51 1.46", "W 1.58 2.81 -0.12", "S 3.05 1.84 1.51", "S 3.14 1.71 -1.60", "S 1.54 4.57 1.50", "S 1.62 4.60 -1.65", "W -1.63 -2.78 -0.11", "S -0.06 -3.57 1.52", "S 0.08 -3.58 -1.60", "W 1.62 -2.70 0.02", "S 3.13 -3.65 1.57", "S 3.18 -3.61 -1.56", "S -3.18 -3.62 1.51", "S -3.16 -3.70 -1.65", "W -3.18 -0.02 -0.19", "S -1.37 -0.87 -1.31"], "top_of_the_path": ["Li 0.33 -0.19 -0.62", "W 3.20 -0.07 0.05", "S 4.75 -0.89 1.61", "S 4.73 -0.96 -1.54", "S -2.95 1.70 1.41", "S -3.19 1.84 -1.71", "S 1.34 -0.77 1.29", "W -1.57 2.80 -0.23", "S 0.05 1.80 -1.56", "S -1.54 4.51 1.45", "W 1.56 2.82 -0.16", "S 3.04 1.86 1.51", "S 3.16 1.70 -1.58", "S 1.53 4.55 1.49", "S 1.63 4.62 -1.67", "W -1.66 -2.76 -0.16", "S -0.09 -3.56 1.51", "S 0.10 -3.59 -1.58", "W 1.66 -2.73 0.05", "S 3.15 -3.67 1.61", "S 3.20 -3.61 -1.54", "S -3.18 -3.61 1.49", "S -3.18 -3.72 -1.67", "W -3.21 -0.04 -0.23", "S -1.53 -0.94 -1.56"]}, "run_times": ["relaxation with r²SCAN+rVV10 in our DFT code (3 atoms): 5 s on 8 vCPUs (AMD EPYC).", "starting structures, relaxed by the learned potential PET-MAD-S 1.6 (77 atoms): 60 s on 4 vCPUs (AMD EPYC).", "r²SCAN+rVV10 relaxations in our DFT code, with searches for lower electronic states, 36 runs (77 to 78 atoms): 67 to 836 s each on 16 vCPUs (AMD EPYC, AMD EPYC 9R45, Intel Xeon, Intel Xeon 6975P-C).", "a search for resting places and paths, by the learned potential PET-MAD-S 1.6 (78 atoms): 367 s on 8 vCPUs (Intel Xeon).", "r²SCAN+rVV10 climbing elastic band in our DFT code, with a search for lower electronic states at its top, 2 runs (78 atoms): 677 to 835 s each on 16 vCPUs (Intel Xeon).", "single points in our DFT code, with searches for lower electronic states, by r²SCAN+rVV10, rev-vdW-DF2, RPBE, 8 runs (1 to 78 atoms): 42 to 892 s each on 16 vCPUs (AMD EPYC, AMD EPYC 9755, Intel Xeon, Intel Xeon 6975P-C).", "HSE06+rVV10 single point in our DFT code, started from r²SCAN+rVV10's, with searches for lower electronic states, 3 runs (78 atoms): 37 to 91 s each on one H100.", "single points in our DFT code, with searches for lower electronic states, by r²SCAN+rVV10 (77 atoms): 179 s on 16 vCPUs (Intel Xeon).", "HSE06+rVV10 single point in our DFT code, started from r²SCAN+rVV10's, with searches for lower electronic states, 2 runs (1 to 77 atoms): 14 to 36 s each on one H200.", "r²SCAN+rVV10 relaxation of the solid metal in our DFT code (1 atoms): 13 s on 8 vCPUs (AMD EPYC)."]}